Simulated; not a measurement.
{"material": "amorphous Si₀.₇Al₀.₃N₁.₂₃ on GaN", "family": "amorphous insulators on GaN and silicon carbide", "design": {"channel": "GaN", "host": "Si", "guest": "Al", "share": 0.3, "nitrogen": 1}, "what": "one periodic stack of amorphous Si₀.₇Al₀.₃N₁.₂₃ and GaN(0001), with two interfaces", "formula": "Al19Ga120H18N205Si45", "method": "Quenched from the melt with the learned potential PET-MAD, and partly relaxed in r²SCAN with the channel's inner planes held. The barriers use this stack's line-up, HSE06 edges for the channel, and dielectric-dependent PBE0 edges for the vibrating glass. The channel is two mirrored halves, whose backs are capped with hydrogen and face each other across a gap.", "check_against_measurements": {"summary": "Barriers for holes were compared with 18 photoemission values from three groups, mostly of simple oxides on GaN. A change of insulator within one group's values was 0.63 eV off, against 1.03 eV for predicting no change, but among the metal oxides alone it was hardly better than predicting no change. Barriers for electrons failed the same check (1.6 eV off, no better than no change), and oxynitrides, the interface's own dipole and the other properties are unchecked.", "properties": {"barrier for holes": {"bar": "missed, with an error in a change of 0.63 eV, where 0.5 was allowed and predicting no change gives 1.03", "least_change_taken_as_resolved": "0.65 eV"}}, "failed": {"barrier for electrons": "an error in a change of 1.63 eV, against a bar of 0.50 and 1.60 for predicting no change"}}, "known_limit": "Against 12 measured cases on GaN and SiC, ten of this method's conduction edges were within about 0.8 eV, as often high as low. MgO's was about 3 eV too low, and that of an oxide of Al and Ti 1.5 eV too high. So a change in the barrier for electrons between insulators was no better than predicting none.", "caveats": ["By our own rule, a cell is partly crystallised if its cations' strongest Bragg peak is over half a perfect crystal's. Glassy ones have 0.15 to 0.4 of it, and some lie between.", "The hybrid's gaps of these glasses can miss those of real films by about 2 eV either way. Silica's is 9.9 eV against a measured 8.9 (Afanas'ev and Stesmans, 2000), and MgO's barriers on GaN are 2.3 eV for holes and 0.1 for electrons, against a measured 1.2 and 2.8 (Supardan and colleagues, 2019)."], "against_photoemission": "This very pair wasn't compared. In the check's Si₃N₄ on GaN, the barrier for holes is 0.53 eV above one group's measured value. This design may miss by another amount.", "quench_ps": 13.8, "partly_crystallised": false, "strongest_bragg_peak_of_the_cations": 0.228, "barriers_ev": {"electrons": 2.309, "holes": -0.794}, "r2scan_gap_at_one_k_point_ev": 0.175, "largest_force_left_ev_angstrom": 0.079, "structure_from_learned_potential": {"lattice_angstrom": [[9.567, 5.524, 0.0], [-9.567, 5.524, 0.0], [0.0, 0.0, 47.214]], "sites_fractional": [["Ga", 0.0087, 0.5017, 0.5921], ["Ga", 0.1766, 0.8352, 0.5956], ["Ga", 0.0052, 0.9978, 0.5949], ["Ga", 0.1754, 0.3357, 0.5933], ["Ga", 0.3423, 0.6688, 0.5911], ["Ga", 0.3401, 0.1611, 0.5957], ["Ga", 0.5154, 0.5043, 0.5944], ["Ga", 0.6765, 0.8404, 0.5924], ["Ga", 0.5074, 0.002, 0.5939], ["Ga", 0.6764, 0.3343, 0.5948], ["Ga", 0.8446, 0.6653, 0.5944], ["Ga", 0.8454, 0.1742, 0.5932], ["N", 0.1739, 0.6685, 0.58], ["N", 0.3413, 0.9984, 0.58], ["N", 0.1729, 0.1666, 0.582], ["N", 0.3435, 0.5008, 0.5803], ["N", 0.5066, 0.8361, 0.5796], ["N", 0.5065, 0.3317, 0.5819], ["N", 0.6797, 0.6727, 0.5809], ["N", 0.8452, 0.006, 0.5798], ["N", 0.6739, 0.166, 0.5808], ["N", 0.8408, 0.4994, 0.5795], ["N", 0.01, 0.8352, 0.5814], ["N", 0.011, 0.3377, 0.5794], ["Ga", 0.1672, 0.6675, 0.5387], ["Ga", 0.334, 0.9996, 0.5391], ["Ga", 0.1674, 0.1662, 0.5398], ["Ga", 0.3346, 0.4997, 0.5389], ["Ga", 0.501, 0.8345, 0.5385], ["Ga", 0.5004, 0.3326, 0.5399], ["Ga", 0.6684, 0.6673, 0.5393], ["Ga", 0.8353, 0.0011, 0.5388], ["Ga", 0.6672, 0.1666, 0.5392], ["Ga", 0.8337, 0.4998, 0.5387], ["Ga", 0.0015, 0.8337, 0.5396], ["Ga", 0.0013, 0.3338, 0.5384], ["N", 0.0, 0.5, 0.5257], ["N", 0.1667, 0.8333, 0.5257], ["N", 0.0, 0.0, 0.5257], ["N", 0.1667, 0.3333, 0.5257], ["N", 0.3333, 0.6667, 0.5257], ["N", 0.3333, 0.1667, 0.5257], ["N", 0.5, 0.5, 0.5257], ["N", 0.6667, 0.8333, 0.5257], ["N", 0.5, 0.0, 0.5257], ["N", 0.6667, 0.3333, 0.5257], ["N", 0.8333, 0.6667, 0.5257], ["N", 0.8333, 0.1667, 0.5257], ["Ga", 0.0, 0.5, 0.4842], ["Ga", 0.1667, 0.8333, 0.4842], ["Ga", 0.0, 0.0, 0.4842], ["Ga", 0.1667, 0.3333, 0.4842], ["Ga", 0.3333, 0.6667, 0.4842], ["Ga", 0.3333, 0.1667, 0.4842], ["Ga", 0.5, 0.5, 0.4842], ["Ga", 0.6667, 0.8333, 0.4842], ["Ga", 0.5, 0.0, 0.4842], ["Ga", 0.6667, 0.3333, 0.4842], ["Ga", 0.8333, 0.6667, 0.4842], ["Ga", 0.8333, 0.1667, 0.4842], ["N", 0.1667, 0.6667, 0.4707], ["N", 0.3333, 1.0, 0.4707], ["N", 0.1667, 0.1667, 0.4707], ["N", 0.3333, 0.5, 0.4707], ["N", 0.5, 0.8333, 0.4707], ["N", 0.5, 0.3333, 0.4707], ["N", 0.6667, 0.6667, 0.4707], ["N", 0.8333, 1.0, 0.4707], ["N", 0.6667, 0.1667, 0.4707], ["N", 0.8333, 0.5, 0.4707], ["N", 0.0, 0.8333, 0.4707], ["N", 1.0, 0.3333, 0.4707], ["Ga", 0.1667, 0.6667, 0.4292], ["Ga", 0.3333, 1.0, 0.4292], ["Ga", 0.1667, 0.1667, 0.4292], ["Ga", 0.3333, 0.5, 0.4292], ["Ga", 0.5, 0.8333, 0.4292], ["Ga", 0.5, 0.3333, 0.4292], ["Ga", 0.6667, 0.6667, 0.4292], ["Ga", 0.8333, 1.0, 0.4292], ["Ga", 0.6667, 0.1667, 0.4292], ["Ga", 0.8333, 0.5, 0.4292], ["Ga", 0.0, 0.8333, 0.4292], ["Ga", 1.0, 0.3333, 0.4292], ["N", 0.0, 0.5, 0.4157], ["N", 0.1667, 0.8333, 0.4157], ["N", 0.0, 0.0, 0.4157], ["N", 0.1667, 0.3333, 0.4157], ["N", 0.3333, 0.6667, 0.4157], ["N", 0.3333, 0.1667, 0.4157], ["N", 0.5, 0.5, 0.4157], ["N", 0.6667, 0.8333, 0.4157], ["N", 0.5, 0.0, 0.4157], ["N", 0.6667, 0.3333, 0.4157], ["N", 0.8333, 0.6667, 0.4157], ["N", 0.8333, 0.1667, 0.4157], ["Ga", 0.0, 0.5, 0.3742], ["Ga", 0.1667, 0.8333, 0.3742], ["Ga", 0.0, 0.0, 0.3742], ["Ga", 0.1667, 0.3333, 0.3742], ["Ga", 0.3333, 0.6667, 0.3742], ["Ga", 0.3333, 0.1667, 0.3742], ["Ga", 0.5, 0.5, 0.3742], ["Ga", 0.6667, 0.8333, 0.3742], ["Ga", 0.5, 0.0, 0.3742], ["Ga", 0.6667, 0.3333, 0.3742], ["Ga", 0.8333, 0.6667, 0.3742], ["Ga", 0.8333, 0.1667, 0.3742], ["N", 0.1667, 0.6667, 0.3607], ["N", 0.3333, 1.0, 0.3607], ["N", 0.1667, 0.1667, 0.3607], ["N", 0.3333, 0.5, 0.3607], ["N", 0.5, 0.8333, 0.3607], ["N", 0.5, 0.3333, 0.3607], ["N", 0.6667, 0.6667, 0.3607], ["N", 0.8333, 1.0, 0.3607], ["N", 0.6667, 0.1667, 0.3607], ["N", 0.8333, 0.5, 0.3607], ["N", 0.0, 0.8333, 0.3607], ["N", 1.0, 0.3333, 0.3607], ["H", 0.3333, 1.0, 0.3391], ["H", 0.1667, 0.1667, 0.3391], ["H", 0.3333, 0.5, 0.3391], ["H", 0.5, 0.8333, 0.3391], ["H", 0.6667, 0.6667, 0.3391], ["H", 0.6667, 0.1667, 0.3391], ["H", 0.8333, 0.5, 0.3391], ["H", 0.0, 0.8333, 0.3391], ["H", 1.0, 0.3333, 0.3391], ["Ga", 0.0048, 0.5032, 0.0012], ["Ga", 0.1735, 0.8362, 0.0024], ["Ga", 0.0004, 0.0054, 0.0011], ["Ga", 0.1744, 0.3362, 0.0003], ["Ga", 0.3282, 0.66, 0.0005], ["Ga", 0.342, 0.1615, 0.9987], ["Ga", 0.5001, 0.4906, 0.994], ["Ga", 0.6592, 0.8335, 0.0005], ["Ga", 0.5139, 0.994, 0.0034], ["Ga", 0.6735, 0.3392, 0.9985], ["Ga", 0.8445, 0.6725, 0.9971], ["Ga", 0.8406, 0.1699, 0.0002], ["N", 0.1665, 0.6668, 0.0155], ["N", 0.3452, 0.9993, 0.0142], ["N", 0.1753, 0.1668, 0.0126], ["N", 0.3425, 0.4986, 0.013], ["N", 0.4924, 0.8226, 0.0164], ["N", 0.5043, 0.3324, 0.0124], ["N", 0.669, 0.6652, 0.0089], ["N", 0.8312, 0.0007, 0.0148], ["N", 0.6734, 0.1704, 0.0122], ["N", 0.8369, 0.5043, 0.0131], ["N", 0.0039, 0.8387, 0.0134], ["N", 0.0032, 0.3342, 0.0141], ["Ga", 0.167, 0.6664, 0.0559], ["Ga", 0.3344, 0.0003, 0.0556], ["Ga", 0.1683, 0.167, 0.0546], ["Ga", 0.3357, 0.4999, 0.0544], ["Ga", 0.4986, 0.8313, 0.0567], ["Ga", 0.5004, 0.3339, 0.054], ["Ga", 0.6663, 0.6652, 0.0532], ["Ga", 0.8328, 0.0001, 0.0556], ["Ga", 0.6682, 0.1683, 0.0551], ["Ga", 0.8339, 0.501, 0.0547], ["Ga", 0.9996, 0.8334, 0.055], ["Ga", 0.0005, 0.3335, 0.0554], ["N", 0.0, 0.5, 0.0686], ["N", 0.1667, 0.8333, 0.0686], ["N", 0.0, 0.0, 0.0686], ["N", 0.1667, 0.3333, 0.0686], ["N", 0.3333, 0.6667, 0.0686], ["N", 0.3333, 0.1667, 0.0686], ["N", 0.5, 0.5, 0.0686], ["N", 0.6667, 0.8333, 0.0686], ["N", 0.5, 0.0, 0.0686], ["N", 0.6667, 0.3333, 0.0686], ["N", 0.8333, 0.6667, 0.0686], ["N", 0.8333, 0.1667, 0.0686], ["Ga", 0.0, 0.5, 0.11], ["Ga", 0.1667, 0.8333, 0.11], ["Ga", 0.0, 0.0, 0.11], ["Ga", 0.1667, 0.3333, 0.11], ["Ga", 0.3333, 0.6667, 0.11], ["Ga", 0.3333, 0.1667, 0.11], ["Ga", 0.5, 0.5, 0.11], ["Ga", 0.6667, 0.8333, 0.11], ["Ga", 0.5, 0.0, 0.11], ["Ga", 0.6667, 0.3333, 0.11], ["Ga", 0.8333, 0.6667, 0.11], ["Ga", 0.8333, 0.1667, 0.11], ["N", 0.1667, 0.6667, 0.1236], ["N", 0.3333, 1.0, 0.1236], ["N", 0.1667, 0.1667, 0.1236], ["N", 0.3333, 0.5, 0.1236], ["N", 0.5, 0.8333, 0.1236], ["N", 0.5, 0.3333, 0.1236], ["N", 0.6667, 0.6667, 0.1236], ["N", 0.8333, 1.0, 0.1236], ["N", 0.6667, 0.1667, 0.1236], ["N", 0.8333, 0.5, 0.1236], ["N", 0.0, 0.8333, 0.1236], ["N", 1.0, 0.3333, 0.1236], ["Ga", 0.1667, 0.6667, 0.165], ["Ga", 0.3333, 1.0, 0.165], ["Ga", 0.1667, 0.1667, 0.165], ["Ga", 0.3333, 0.5, 0.165], ["Ga", 0.5, 0.8333, 0.165], ["Ga", 0.5, 0.3333, 0.165], ["Ga", 0.6667, 0.6667, 0.165], ["Ga", 0.8333, 1.0, 0.165], ["Ga", 0.6667, 0.1667, 0.165], ["Ga", 0.8333, 0.5, 0.165], ["Ga", 0.0, 0.8333, 0.165], ["Ga", 1.0, 0.3333, 0.165], ["N", 0.0, 0.5, 0.1786], ["N", 0.1667, 0.8333, 0.1786], ["N", 0.0, 0.0, 0.1786], ["N", 0.1667, 0.3333, 0.1786], ["N", 0.3333, 0.6667, 0.1786], ["N", 0.3333, 0.1667, 0.1786], ["N", 0.5, 0.5, 0.1786], ["N", 0.6667, 0.8333, 0.1786], ["N", 0.5, 0.0, 0.1786], ["N", 0.6667, 0.3333, 0.1786], ["N", 0.8333, 0.6667, 0.1786], ["N", 0.8333, 0.1667, 0.1786], ["Ga", 0.0, 0.5, 0.22], ["Ga", 0.1667, 0.8333, 0.22], ["Ga", 0.0, 0.0, 0.22], ["Ga", 0.1667, 0.3333, 0.22], ["Ga", 0.3333, 0.6667, 0.22], ["Ga", 0.3333, 0.1667, 0.22], ["Ga", 0.5, 0.5, 0.22], ["Ga", 0.6667, 0.8333, 0.22], ["Ga", 0.5, 0.0, 0.22], ["Ga", 0.6667, 0.3333, 0.22], ["Ga", 0.8333, 0.6667, 0.22], ["Ga", 0.8333, 0.1667, 0.22], ["N", 0.1667, 0.6667, 0.2336], ["N", 0.3333, 1.0, 0.2336], ["N", 0.1667, 0.1667, 0.2336], ["N", 0.3333, 0.5, 0.2336], ["N", 0.5, 0.8333, 0.2336], ["N", 0.5, 0.3333, 0.2336], ["N", 0.6667, 0.6667, 0.2336], ["N", 0.8333, 1.0, 0.2336], ["N", 0.6667, 0.1667, 0.2336], ["N", 0.8333, 0.5, 0.2336], ["N", 0.0, 0.8333, 0.2336], ["N", 1.0, 0.3333, 0.2336], ["H", 0.3333, 1.0, 0.2552], ["H", 0.1667, 0.1667, 0.2552], ["H", 0.3333, 0.5, 0.2552], ["H", 0.5, 0.8333, 0.2552], ["H", 0.6667, 0.6667, 0.2552], ["H", 0.6667, 0.1667, 0.2552], ["H", 0.8333, 0.5, 0.2552], ["H", 0.0, 0.8333, 0.2552], ["H", 1.0, 0.3333, 0.2552], ["Si", 0.7301, 0.1338, 0.8434], ["Si", 0.6657, 0.7493, 0.9074], ["N", 0.7966, 0.4521, 0.8231], ["Si", 0.1047, 0.0346, 0.7913], ["Si", 0.3638, 0.6582, 0.6932], ["Si", 0.8168, 0.3231, 0.8089], ["Si", 0.5215, 0.8509, 0.6464], ["N", 0.7203, 0.7282, 0.6751], ["N", 0.895, 0.6811, 0.8653], ["Si", 0.3671, 0.7837, 0.751], ["N", 0.8037, 0.5959, 0.7705], ["N", 0.8194, 0.023, 0.6804], ["N", 0.5664, 0.4217, 0.6844], ["N", 0.0811, 0.6888, 0.9117], ["Si", 0.5895, 0.8115, 0.8511], ["N", 0.5258, 0.2595, 0.9075], ["Al", 0.8482, 0.3427, 0.9435], ["Al", 0.5909, 0.7172, 0.7914], ["N", 0.077, 0.1925, 0.9116], ["Si", 0.1898, 0.6656, 0.6466], ["N", 0.2174, 0.1709, 0.7706], ["N", 0.0692, 0.9132, 0.7148], ["N", 0.1849, 0.417, 0.7584], ["N", 0.6905, 0.3525, 0.9571], ["N", 0.0123, 0.3488, 0.6861], ["N", 0.4961, 0.4325, 0.9534], ["Si", 0.33, 0.98, 0.6502], ["Al", 0.0875, 0.7754, 0.7378], ["N", 0.1496, 0.348, 0.8568], ["N", 0.665, 0.7364, 0.8713], ["Si", 0.884, 0.7369, 0.7916], ["Al", 0.0466, 0.1773, 0.8403], ["N", 0.9102, 0.2708, 0.8321], ["N", 0.503, 0.5245, 0.6335], ["N", 0.7306, 0.9763, 0.8388], ["N", 0.1849, 0.8432, 0.9619], ["N", 0.7719, 0.7786, 0.8074], ["N", 0.2034, 0.8186, 0.636], ["N", 0.8848, 0.1942, 0.6341], ["N", 0.3012, 0.1037, 0.6339], ["Al", 0.0675, 0.8033, 0.8854], ["Si", 0.6852, 0.3814, 0.6998], ["N", 0.2111, 0.0005, 0.8114], ["N", 0.499, 0.9987, 0.6385], ["Si", 0.0812, 0.4371, 0.7811], ["N", 0.1646, 0.51, 0.8113], ["N", 0.3016, 0.789, 0.8211], ["Si", 0.5162, 0.2866, 0.9434], ["Si", 0.0252, 0.3464, 0.6491], ["N", 0.6894, 0.4088, 0.7346], ["N", 0.6798, 0.8986, 0.6306], ["Si", 0.4625, 0.3211, 0.8788], ["N", 0.3859, 0.1345, 0.9593], ["Si", 0.491, 0.5136, 0.9225], ["Al", 0.2005, 0.3676, 0.8935], ["N", 0.3375, 0.9854, 0.6872], ["N", 0.136, 0.4742, 0.9117], ["Si", 0.0563, 0.6898, 0.9469], ["Si", 0.2514, 0.0573, 0.8459], ["Si", 0.6648, 0.9399, 0.7483], ["N", 0.8605, 0.1806, 0.9517], ["Si", 0.028, 0.5301, 0.897], ["N", 0.2253, 0.1784, 0.6869], ["N", 0.6952, 0.9341, 0.7816], ["N", 0.5219, 0.8113, 0.6814], ["Si", 0.8096, 0.9499, 0.8086], ["N", 0.7179, 0.3406, 0.6336], ["N", 0.0075, 0.7145, 0.8103], ["N", 0.3519, 0.6735, 0.6338], ["N", 0.7889, 0.8953, 0.923], ["N", 0.9633, 0.0255, 0.9618], ["Si", 0.5777, 0.5616, 0.6677], ["N", 0.4067, 0.213, 0.8491], ["Si", 0.9314, 0.5979, 0.8384], ["Al", 0.8643, 0.4857, 0.7529], ["Al", 0.3805, 0.3507, 0.6976], ["N", 0.4902, 0.691, 0.8259], ["N", 0.3077, 0.6485, 0.9612], ["Al", 0.695, 0.3244, 0.8865], ["N", 0.6268, 0.4343, 0.8636], ["N", 0.3948, 0.5251, 0.6799], ["N", 0.3947, 0.6867, 0.7767], ["Al", 0.1734, 0.141, 0.6503], ["Si", 0.9592, 0.9534, 0.7364], ["N", 0.4341, 0.9354, 0.9272], ["Si", 0.7822, 0.9948, 0.9499], ["Si", 0.6998, 0.8561, 0.6924], ["N", 0.9754, 0.9862, 0.638], ["N", 0.0169, 0.5835, 0.7292], ["N", 0.9097, 0.3731, 0.7765], ["N", 0.7592, 0.8874, 0.7275], ["Si", 0.083, 0.0648, 0.8949], ["N", 0.6233, 0.9099, 0.9663], ["N", 0.5239, 0.3305, 0.7823], ["N", 0.8499, 0.4316, 0.9096], ["N", 0.506, 0.6759, 0.9224], ["Si", 0.8396, 0.0272, 0.6448], ["Si", 0.3386, 0.664, 0.8111], ["Al", 0.7717, 0.5296, 0.934], ["N", 0.6784, 0.156, 0.8762], ["N", 0.8975, 0.6921, 0.9552], ["Si", 0.3492, 0.5085, 0.6441], ["Al", 0.5238, 0.0169, 0.8936], ["Si", 0.3374, 0.8469, 0.8536], ["N", 0.3488, 0.361, 0.7355], ["N", 0.8576, 0.4809, 0.6822], ["Al", 0.4592, 0.7861, 0.943], ["N", 0.2384, 0.8178, 0.7602], ["Si", 0.021, 0.5133, 0.6977], ["Al", 0.1912, 0.8312, 0.7989], ["Al", 0.8809, 0.7918, 0.6539], ["N", 0.8649, 0.6459, 0.634], ["N", 0.1849, 0.3546, 0.6363], ["N", 0.0283, 0.5047, 0.6351], ["N", 0.4799, 0.863, 0.8694], ["Si", 0.1694, 0.5027, 0.9477], ["Si", 0.1728, 0.2627, 0.7481], ["Si", 0.4822, 0.0687, 0.7126], ["N", 0.9868, 0.072, 0.8072], ["N", 0.1177, 0.0795, 0.8606], ["N", 0.6251, 0.1974, 0.6929], ["N", 0.1961, 0.631, 0.6814], ["Si", 0.0326, 0.1962, 0.9459], ["N", 0.6542, 0.1853, 0.8171], ["N", 0.3644, 0.6555, 0.7279], ["N", 0.0382, 0.5442, 0.8596], ["N", 0.2477, 0.9194, 0.8666], ["N", 0.6827, 0.5954, 0.9105], ["N", 0.0148, 0.1348, 0.7332], ["N", 0.5208, 0.9502, 0.7357], ["Al", 0.9503, 0.1748, 0.7013], ["N", 0.0169, 0.5153, 0.9597], ["Al", 0.6487, 0.1818, 0.6547], ["Si", 0.2391, 0.0498, 0.7053], ["Si", 0.8522, 0.494, 0.6463], ["Si", 0.7215, 0.6114, 0.8726], ["Si", 0.6326, 0.483, 0.762], ["Si", 0.378, 0.541, 0.7527], ["Si", 0.3887, 0.2401, 0.7589], ["Al", 0.5785, 0.3102, 0.8236], ["N", 0.062, 0.9247, 0.9109], ["Si", 0.0681, 0.4241, 0.8424], ["N", 0.9947, 0.8873, 0.768], ["N", 0.5458, 0.5803, 0.7628], ["N", 0.3839, 0.4019, 0.8965], ["N", 0.1535, 0.3476, 0.9609], ["Al", 0.9348, 0.8717, 0.9389], ["N", 0.3822, 0.1293, 0.7307], ["Si", 0.3309, 0.9715, 0.9468]]}, "structure_after_r2scan": {"lattice_angstrom": [[9.567, 5.524, 0.0], [-9.567, 5.524, 0.0], [0.0, 0.0, 47.214]], "sites_fractional": [["Ga", 0.0006, 0.4996, 0.5926], ["Ga", 0.1693, 0.8332, 0.5958], ["Ga", 0.9961, 0.9943, 0.5956], ["Ga", 0.1681, 0.3355, 0.5939], ["Ga", 0.3347, 0.6671, 0.5916], ["Ga", 0.3308, 0.1588, 0.5963], ["Ga", 0.5075, 0.5029, 0.5951], ["Ga", 0.6679, 0.8384, 0.5929], ["Ga", 0.5002, 0.0007, 0.5946], ["Ga", 0.6686, 0.3314, 0.595], ["Ga", 0.8368, 0.6627, 0.595], ["Ga", 0.8401, 0.1725, 0.5933], ["N", 0.1668, 0.6666, 0.5802], ["N", 0.3346, 0.9974, 0.5803], ["N", 0.1647, 0.1651, 0.5824], ["N", 0.3369, 0.5, 0.5804], ["N", 0.4988, 0.8345, 0.5798], ["N", 0.4989, 0.3301, 0.5822], ["N", 0.6726, 0.671, 0.5811], ["N", 0.8376, 0.003, 0.5799], ["N", 0.6679, 0.1638, 0.581], ["N", 0.8337, 0.4975, 0.5797], ["N", 0.0031, 0.8332, 0.5816], ["N", 0.0048, 0.3372, 0.5794], ["Ga", 0.1664, 0.6672, 0.539], ["Ga", 0.3335, 0.9996, 0.5394], ["Ga", 0.1663, 0.1661, 0.5401], ["Ga", 0.3339, 0.4996, 0.5391], ["Ga", 0.5001, 0.8343, 0.5387], ["Ga", 0.4995, 0.3325, 0.5403], ["Ga", 0.6677, 0.6671, 0.5396], ["Ga", 0.8346, 0.0007, 0.539], ["Ga", 0.6665, 0.1661, 0.5395], ["Ga", 0.833, 0.4997, 0.5389], ["Ga", 0.0006, 0.8335, 0.5399], ["Ga", 0.0008, 0.334, 0.5386], ["N", 0.0, 0.5, 0.5257], ["N", 0.1667, 0.8333, 0.5257], ["N", 0.0, 0.0, 0.5257], ["N", 0.1667, 0.3333, 0.5257], ["N", 0.3333, 0.6667, 0.5257], ["N", 0.3333, 0.1667, 0.5257], ["N", 0.5, 0.5, 0.5257], ["N", 0.6667, 0.8333, 0.5257], ["N", 0.5, 0.0, 0.5257], ["N", 0.6667, 0.3333, 0.5257], ["N", 0.8333, 0.6667, 0.5257], ["N", 0.8333, 0.1667, 0.5257], ["Ga", 0.0, 0.5, 0.4842], ["Ga", 0.1667, 0.8333, 0.4842], ["Ga", 0.0, 0.0, 0.4842], ["Ga", 0.1667, 0.3333, 0.4842], ["Ga", 0.3333, 0.6667, 0.4842], ["Ga", 0.3333, 0.1667, 0.4842], ["Ga", 0.5, 0.5, 0.4842], ["Ga", 0.6667, 0.8333, 0.4842], ["Ga", 0.5, 0.0, 0.4842], ["Ga", 0.6667, 0.3333, 0.4842], ["Ga", 0.8333, 0.6667, 0.4842], ["Ga", 0.8333, 0.1667, 0.4842], ["N", 0.1667, 0.6667, 0.4707], ["N", 0.3333, 1.0, 0.4707], ["N", 0.1667, 0.1667, 0.4707], ["N", 0.3333, 0.5, 0.4707], ["N", 0.5, 0.8333, 0.4707], ["N", 0.5, 0.3333, 0.4707], ["N", 0.6667, 0.6667, 0.4707], ["N", 0.8333, 1.0, 0.4707], ["N", 0.6667, 0.1667, 0.4707], ["N", 0.8333, 0.5, 0.4707], ["N", 0.0, 0.8333, 0.4707], ["N", 1.0, 0.3333, 0.4707], ["Ga", 0.1667, 0.6667, 0.4292], ["Ga", 0.3333, 1.0, 0.4292], ["Ga", 0.1667, 0.1667, 0.4292], ["Ga", 0.3333, 0.5, 0.4292], ["Ga", 0.5, 0.8333, 0.4292], ["Ga", 0.5, 0.3333, 0.4292], ["Ga", 0.6667, 0.6667, 0.4292], ["Ga", 0.8333, 1.0, 0.4292], ["Ga", 0.6667, 0.1667, 0.4292], ["Ga", 0.8333, 0.5, 0.4292], ["Ga", 0.0, 0.8333, 0.4292], ["Ga", 1.0, 0.3333, 0.4292], ["N", 0.0, 0.5, 0.4157], ["N", 0.1667, 0.8333, 0.4157], ["N", 0.0, 0.0, 0.4157], ["N", 0.1667, 0.3333, 0.4157], ["N", 0.3333, 0.6667, 0.4157], ["N", 0.3333, 0.1667, 0.4157], ["N", 0.5, 0.5, 0.4157], ["N", 0.6667, 0.8333, 0.4157], ["N", 0.5, 0.0, 0.4157], ["N", 0.6667, 0.3333, 0.4157], ["N", 0.8333, 0.6667, 0.4157], ["N", 0.8333, 0.1667, 0.4157], ["Ga", 0.0, 0.5, 0.3742], ["Ga", 0.1667, 0.8333, 0.3742], ["Ga", 0.0, 0.0, 0.3742], ["Ga", 0.1667, 0.3333, 0.3742], ["Ga", 0.3333, 0.6667, 0.3742], ["Ga", 0.3333, 0.1667, 0.3742], ["Ga", 0.5, 0.5, 0.3742], ["Ga", 0.6667, 0.8333, 0.3742], ["Ga", 0.5, 0.0, 0.3742], ["Ga", 0.6667, 0.3333, 0.3742], ["Ga", 0.8333, 0.6667, 0.3742], ["Ga", 0.8333, 0.1667, 0.3742], ["N", 0.1667, 0.6667, 0.3607], ["N", 0.3333, 1.0, 0.3607], ["N", 0.1667, 0.1667, 0.3607], ["N", 0.3333, 0.5, 0.3607], ["N", 0.5, 0.8333, 0.3607], ["N", 0.5, 0.3333, 0.3607], ["N", 0.6667, 0.6667, 0.3607], ["N", 0.8333, 1.0, 0.3607], ["N", 0.6667, 0.1667, 0.3607], ["N", 0.8333, 0.5, 0.3607], ["N", 0.0, 0.8333, 0.3607], ["N", 1.0, 0.3333, 0.3607], ["H", 0.3333, 1.0, 0.3391], ["H", 0.1667, 0.1667, 0.3391], ["H", 0.3333, 0.5, 0.3391], ["H", 0.5, 0.8333, 0.3391], ["H", 0.6667, 0.6667, 0.3391], ["H", 0.6667, 0.1667, 0.3391], ["H", 0.8333, 0.5, 0.3391], ["H", 0.0, 0.8333, 0.3391], ["H", 1.0, 0.3333, 0.3391], ["Ga", 0.9994, 0.5048, 0.0011], ["Ga", 0.1696, 0.8375, 0.0021], ["Ga", 0.9942, 0.0058, 0.0008], ["Ga", 0.1692, 0.3371, 0.9999], ["Ga", 0.3226, 0.6601, 0.0008], ["Ga", 0.3369, 0.161, 0.9989], ["Ga", 0.4938, 0.4902, 0.9942], ["Ga", 0.6533, 0.834, 0.001], ["Ga", 0.5137, 0.9927, 0.0011], ["Ga", 0.6672, 0.34, 0.9986], ["Ga", 0.839, 0.6733, 0.9971], ["Ga", 0.8365, 0.1728, 0.0003], ["N", 0.1613, 0.6678, 0.0156], ["N", 0.3432, 0.9992, 0.0138], ["N", 0.1698, 0.1671, 0.0124], ["N", 0.3371, 0.4985, 0.0131], ["N", 0.4872, 0.8218, 0.0168], ["N", 0.4986, 0.3323, 0.0127], ["N", 0.6642, 0.6661, 0.0091], ["N", 0.8257, 0.0016, 0.0149], ["N", 0.6689, 0.1714, 0.0123], ["N", 0.8317, 0.5052, 0.0133], ["N", 0.9995, 0.8398, 0.0134], ["N", 0.9996, 0.3365, 0.0143], ["Ga", 0.1664, 0.6667, 0.0558], ["Ga", 0.335, 0.0001, 0.055], ["Ga", 0.1677, 0.1671, 0.0544], ["Ga", 0.335, 0.5, 0.0543], ["Ga", 0.4979, 0.8317, 0.0566], ["Ga", 0.4997, 0.3338, 0.054], ["Ga", 0.6657, 0.6654, 0.0531], ["Ga", 0.8323, 0.0004, 0.0556], ["Ga", 0.6671, 0.1678, 0.0546], ["Ga", 0.8332, 0.5011, 0.0546], ["Ga", 0.9991, 0.8336, 0.0548], ["Ga", 1.0, 0.3338, 0.0553], ["N", 0.0, 0.5, 0.0686], ["N", 0.1667, 0.8333, 0.0686], ["N", 0.0, 0.0, 0.0686], ["N", 0.1667, 0.3333, 0.0686], ["N", 0.3333, 0.6667, 0.0686], ["N", 0.3333, 0.1667, 0.0686], ["N", 0.5, 0.5, 0.0686], ["N", 0.6667, 0.8333, 0.0686], ["N", 0.5, 0.0, 0.0686], ["N", 0.6667, 0.3333, 0.0686], ["N", 0.8333, 0.6667, 0.0686], ["N", 0.8333, 0.1667, 0.0686], ["Ga", 0.0, 0.5, 0.11], ["Ga", 0.1667, 0.8333, 0.11], ["Ga", 0.0, 0.0, 0.11], ["Ga", 0.1667, 0.3333, 0.11], ["Ga", 0.3333, 0.6667, 0.11], ["Ga", 0.3333, 0.1667, 0.11], ["Ga", 0.5, 0.5, 0.11], ["Ga", 0.6667, 0.8333, 0.11], ["Ga", 0.5, 0.0, 0.11], ["Ga", 0.6667, 0.3333, 0.11], ["Ga", 0.8333, 0.6667, 0.11], ["Ga", 0.8333, 0.1667, 0.11], ["N", 0.1667, 0.6667, 0.1236], ["N", 0.3333, 1.0, 0.1236], ["N", 0.1667, 0.1667, 0.1236], ["N", 0.3333, 0.5, 0.1236], ["N", 0.5, 0.8333, 0.1236], ["N", 0.5, 0.3333, 0.1236], ["N", 0.6667, 0.6667, 0.1236], ["N", 0.8333, 1.0, 0.1236], ["N", 0.6667, 0.1667, 0.1236], ["N", 0.8333, 0.5, 0.1236], ["N", 0.0, 0.8333, 0.1236], ["N", 1.0, 0.3333, 0.1236], ["Ga", 0.1667, 0.6667, 0.165], ["Ga", 0.3333, 1.0, 0.165], ["Ga", 0.1667, 0.1667, 0.165], ["Ga", 0.3333, 0.5, 0.165], ["Ga", 0.5, 0.8333, 0.165], ["Ga", 0.5, 0.3333, 0.165], ["Ga", 0.6667, 0.6667, 0.165], ["Ga", 0.8333, 1.0, 0.165], ["Ga", 0.6667, 0.1667, 0.165], ["Ga", 0.8333, 0.5, 0.165], ["Ga", 0.0, 0.8333, 0.165], ["Ga", 1.0, 0.3333, 0.165], ["N", 0.0, 0.5, 0.1786], ["N", 0.1667, 0.8333, 0.1786], ["N", 0.0, 0.0, 0.1786], ["N", 0.1667, 0.3333, 0.1786], ["N", 0.3333, 0.6667, 0.1786], ["N", 0.3333, 0.1667, 0.1786], ["N", 0.5, 0.5, 0.1786], ["N", 0.6667, 0.8333, 0.1786], ["N", 0.5, 0.0, 0.1786], ["N", 0.6667, 0.3333, 0.1786], ["N", 0.8333, 0.6667, 0.1786], ["N", 0.8333, 0.1667, 0.1786], ["Ga", 0.0, 0.5, 0.22], ["Ga", 0.1667, 0.8333, 0.22], ["Ga", 0.0, 0.0, 0.22], ["Ga", 0.1667, 0.3333, 0.22], ["Ga", 0.3333, 0.6667, 0.22], ["Ga", 0.3333, 0.1667, 0.22], ["Ga", 0.5, 0.5, 0.22], ["Ga", 0.6667, 0.8333, 0.22], ["Ga", 0.5, 0.0, 0.22], ["Ga", 0.6667, 0.3333, 0.22], ["Ga", 0.8333, 0.6667, 0.22], ["Ga", 0.8333, 0.1667, 0.22], ["N", 0.1667, 0.6667, 0.2336], ["N", 0.3333, 1.0, 0.2336], ["N", 0.1667, 0.1667, 0.2336], ["N", 0.3333, 0.5, 0.2336], ["N", 0.5, 0.8333, 0.2336], ["N", 0.5, 0.3333, 0.2336], ["N", 0.6667, 0.6667, 0.2336], ["N", 0.8333, 1.0, 0.2336], ["N", 0.6667, 0.1667, 0.2336], ["N", 0.8333, 0.5, 0.2336], ["N", 0.0, 0.8333, 0.2336], ["N", 1.0, 0.3333, 0.2336], ["H", 0.3333, 1.0, 0.2552], ["H", 0.1667, 0.1667, 0.2552], ["H", 0.3333, 0.5, 0.2552], ["H", 0.5, 0.8333, 0.2552], ["H", 0.6667, 0.6667, 0.2552], ["H", 0.6667, 0.1667, 0.2552], ["H", 0.8333, 0.5, 0.2552], ["H", 0.0, 0.8333, 0.2552], ["H", 1.0, 0.3333, 0.2552], ["Si", 0.7095, 0.1331, 0.843], ["Si", 0.6478, 0.7501, 0.9076], ["N", 0.7761, 0.4501, 0.8249], ["Si", 0.0828, 0.0334, 0.7916], ["Si", 0.3469, 0.6566, 0.6937], ["Si", 0.7956, 0.3239, 0.8094], ["Si", 0.5074, 0.8493, 0.6468], ["N", 0.7033, 0.7249, 0.6762], ["N", 0.8764, 0.6811, 0.866], ["Si", 0.3438, 0.7812, 0.7515], ["N", 0.7824, 0.5952, 0.7708], ["N", 0.8027, 0.0211, 0.6803], ["N", 0.5463, 0.417, 0.6848], ["N", 0.0662, 0.6915, 0.9116], ["Si", 0.5689, 0.8111, 0.8511], ["N", 0.512, 0.2647, 0.908], ["Al", 0.8357, 0.3465, 0.9432], ["Al", 0.5693, 0.7145, 0.792], ["N", 0.0602, 0.1938, 0.9116], ["Si", 0.1736, 0.6613, 0.6469], ["N", 0.1954, 0.1698, 0.7709], ["N", 0.0477, 0.9099, 0.7153], ["N", 0.1634, 0.4152, 0.759], ["N", 0.679, 0.3559, 0.9575], ["N", 0.9948, 0.3462, 0.6859], ["N", 0.4823, 0.4335, 0.9541], ["Si", 0.3117, 0.9741, 0.651], ["Al", 0.0639, 0.772, 0.7388], ["N", 0.1284, 0.3476, 0.857], ["N", 0.6453, 0.7373, 0.8718], ["Si", 0.8628, 0.735, 0.7921], ["Al", 0.0236, 0.1786, 0.8397], ["N", 0.8906, 0.2694, 0.8321], ["N", 0.4905, 0.5257, 0.634], ["N", 0.7098, 0.9754, 0.8391], ["N", 0.1751, 0.8454, 0.9618], ["N", 0.75, 0.775, 0.8083], ["N", 0.1871, 0.8144, 0.6363], ["N", 0.8837, 0.1923, 0.6333], ["N", 0.2875, 0.1, 0.6345], ["Al", 0.0488, 0.8048, 0.8851], ["Si", 0.6642, 0.3778, 0.7009], ["N", 0.1907, 0.0018, 0.8118], ["N", 0.4817, 0.9952, 0.6391], ["Si", 0.06, 0.4382, 0.7812], ["N", 0.1433, 0.5107, 0.8115], ["N", 0.2828, 0.7907, 0.8214], ["Si", 0.5045, 0.2895, 0.9436], ["Si", 0.013, 0.3451, 0.6493], ["N", 0.6673, 0.4068, 0.7354], ["N", 0.666, 0.8974, 0.6308], ["Si", 0.4443, 0.323, 0.8793], ["N", 0.3749, 0.1369, 0.9596], ["Si", 0.4759, 0.5146, 0.923], ["Al", 0.1832, 0.3689, 0.8932], ["N", 0.3179, 0.9816, 0.6879], ["N", 0.1194, 0.4758, 0.912], ["Si", 0.044, 0.6935, 0.9466], ["Si", 0.2309, 0.0585, 0.8459], ["Si", 0.6416, 0.9343, 0.7489], ["N", 0.8487, 0.1847, 0.9529], ["Si", 0.0115, 0.5321, 0.8968], ["N", 0.2072, 0.1751, 0.6876], ["N", 0.6703, 0.9274, 0.7821], ["N", 0.506, 0.8086, 0.6817], ["Si", 0.7872, 0.9463, 0.8089], ["N", 0.7016, 0.3342, 0.6341], ["N", 0.987, 0.7148, 0.8108], ["N", 0.3387, 0.6733, 0.6341], ["N", 0.7695, 0.8955, 0.924], ["N", 0.949, 0.0275, 0.962], ["Si", 0.561, 0.559, 0.6686], ["N", 0.3871, 0.2126, 0.8501], ["Si", 0.9116, 0.5982, 0.8385], ["Al", 0.8422, 0.4848, 0.7532], ["Al", 0.3612, 0.3476, 0.6983], ["N", 0.4679, 0.6892, 0.8265], ["N", 0.2949, 0.6495, 0.9617], ["Al", 0.6789, 0.3278, 0.8858], ["N", 0.6071, 0.4365, 0.8641], ["N", 0.3794, 0.5243, 0.6803], ["N", 0.3709, 0.6845, 0.7771], ["Al", 0.1554, 0.1289, 0.6514], ["Si", 0.9387, 0.9523, 0.7368], ["N", 0.4252, 0.9402, 0.9276], ["Si", 0.7681, 0.9984, 0.9504], ["Si", 0.6835, 0.8547, 0.6928], ["N", 0.96, 0.9783, 0.6387], ["N", 0.9974, 0.5808, 0.7297], ["N", 0.8887, 0.3756, 0.7771], ["N", 0.7406, 0.8874, 0.7279], ["Si", 0.0635, 0.0657, 0.8945], ["N", 0.6093, 0.9163, 0.9676], ["N", 0.5011, 0.3301, 0.783], ["N", 0.8336, 0.4344, 0.9097], ["N", 0.491, 0.6766, 0.9237], ["Si", 0.8262, 0.025, 0.645], ["Si", 0.3169, 0.6635, 0.8115], ["Al", 0.7584, 0.5322, 0.9336], ["N", 0.6623, 0.1582, 0.8764], ["N", 0.8851, 0.695, 0.9554], ["Si", 0.3366, 0.5097, 0.6445], ["Al", 0.5096, 0.0176, 0.8933], ["Si", 0.3182, 0.8492, 0.8538], ["N", 0.3283, 0.3594, 0.736], ["N", 0.838, 0.4752, 0.6829], ["Al", 0.4435, 0.7882, 0.943], ["N", 0.2153, 0.8148, 0.7608], ["Si", 0.0026, 0.5103, 0.6983], ["Al", 0.17, 0.8315, 0.7995], ["Al", 0.8631, 0.7859, 0.655], ["N", 0.8476, 0.6406, 0.6347], ["N", 0.1746, 0.3602, 0.6362], ["N", 0.0127, 0.5015, 0.6352], ["N", 0.4589, 0.862, 0.8699], ["Si", 0.156, 0.5051, 0.9476], ["Si", 0.1517, 0.2617, 0.7485], ["Si", 0.461, 0.0639, 0.7142], ["N", 0.9639, 0.0694, 0.8074], ["N", 0.0961, 0.0804, 0.8604], ["N", 0.6031, 0.1939, 0.6943], ["N", 0.1792, 0.6265, 0.6815], ["Si", 0.0195, 0.1988, 0.9458], ["N", 0.6327, 0.1843, 0.8172], ["N", 0.3431, 0.6536, 0.7283], ["N", 0.0193, 0.5443, 0.8599], ["N", 0.2279, 0.921, 0.8668], ["N", 0.6666, 0.5983, 0.9111], ["N", 0.9939, 0.1333, 0.7337], ["N", 0.4981, 0.9461, 0.7365], ["Al", 0.9301, 0.1723, 0.7016], ["N", 0.0054, 0.519, 0.9599], ["Al", 0.6149, 0.1786, 0.6562], ["Si", 0.2188, 0.0454, 0.7063], ["Si", 0.8345, 0.4884, 0.6472], ["Si", 0.7026, 0.6129, 0.8726], ["Si", 0.6112, 0.4826, 0.7628], ["Si", 0.3562, 0.5398, 0.7534], ["Si", 0.3668, 0.2393, 0.7595], ["Al", 0.5569, 0.3084, 0.8237], ["N", 0.0446, 0.9272, 0.9109], ["Si", 0.0476, 0.4241, 0.8424], ["N", 0.9731, 0.8859, 0.7685], ["N", 0.5234, 0.5785, 0.7636], ["N", 0.366, 0.4029, 0.8975], ["N", 0.1415, 0.3499, 0.961], ["Al", 0.9176, 0.873, 0.9386], ["N", 0.3601, 0.1249, 0.7316], ["Si", 0.3188, 0.9751, 0.9463]]}, "definitions": "The barrier for holes is the channel's valence edge less the insulator's, and that for electrons is the insulator's conduction edge less the channel's. By our own rule, the glass's valence edge passes over one filled level for every 20 anions, which in oxides usually puts it 0.2 to 0.7 eV under the highest, and with nitrogen can put it further. Its conduction edge passes over up to as many empty levels that are spread over fewer than ten atoms.", "run_times": ["r²SCAN and HSE06 on the channel's crystal (4 atoms): 11 s on 16 vCPUs (Intel Xeon).", "melt, quench and vibrations of the glass with PET-MAD, 6 runs (134 atoms): 1,958 to 2,978 s each on 4 vCPUs (AMD EPYC, Intel Xeon).", "r²SCAN relaxation of the glass in the DFT code, 6 runs (134 atoms): 81 to 222 s each on 16 vCPUs (AMD EPYC, Intel Xeon).", "levels of the glass in the DFT code, once with HSE06 and twice with dielectric-dependent PBE0, 6 runs (134 atoms): 205 to 304 s each on 16 vCPUs (AMD EPYC).", "melt and quench of the insulator on the channel with PET-MAD, 10 runs (317 atoms): 1,089 to 10,343 s each on 16 vCPUs (AMD EPYC, Intel Xeon).", "r²SCAN relaxation of the stack in the DFT code, 10 runs (407 atoms): 292 to 1,102 s each on 16 vCPUs (AMD EPYC, Intel Xeon)."]}